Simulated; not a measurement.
{"formula": "RuPt", "space_group": "P4/nmm", "property": "band gap", "method": {"name": "HSE06, without phonons or spin–orbit coupling", "program": "dft", "known_error": "In our tests HSE06 closed several narrow gaps, of up to 0.3 eV, and an optical one of 0.75 eV. A zero can also be false where the real crystal has a lower symmetry."}, "structure": {"origin_choice": 2, "cell": {"a": 2.712, "c": 7.823}, "sites": [["Ru", "2c", 0.25, 0.25, 0.1116], ["Pt", "2c", 0.25, 0.25, 0.6347]], "relaxed_in": "r²SCAN", "starting_structure": "a calculated one from the Alexandria database"}, "values": {"band_gap_eV": 0.0, "band_gap_with_spin_orbit_eV": null}, "ground_state": {"method": "r²SCAN", "program": "dft", "energy_above_hull_meV_per_atom": 0, "band_gap_eV": 0.0, "band_gap_with_spin_orbit_eV": 0.0, "magnetic_order": "none"}, "notes_on_the_results": {"notes": ["HSE06 with spin–orbit coupling wasn't run, since so plain a metal would have no gap with it either."]}, "run_times": {"this_property": ["HSE06 single point with band energies (4 atoms, 288 k-points, bands at 8 k-points): 73 s on 16 vCPUs (AMD EPYC)."]}}